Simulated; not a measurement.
{"formula": "W5B21", "space_group": "P6_3/m", "property": "relaxed structure and ground state", "method": {"name": "PBEsol", "program": "dft", "in_general": "The crystal is relaxed with density functional theory in a plane-wave PAW code, using PBEsol, a GGA functional, with spin. DFT starts from a learned potential's guess (PET-MAD or PET-OMat) where that lies near the starting structure, and from the starting structure too where the guess goes far. A few collinear magnetic orders are tried wherever a moment survives, and the relaxation keeps the starting symmetry unless such an order lowers it. All this is at 0 K, for perfectly ordered crystals, without zero-point energy, spin–orbit coupling, a Hubbard U or long-range dispersion forces.", "caveats": ["The compound usually called WB₄ is really about WB₄.₂, with triangles of B in place of a third of the W on one site, at random. This is an ordered model of it. Stoichiometric WB₄, made under high pressure, is calculated apart."]}, "structure": {"cell": {"a": 8.959, "c": 6.31}, "sites": [["W", "2a", 0, 0, 0.25], ["W", "2c", "1/3", "2/3", 0.25], ["W", "6h", -0.0021, 0.3348, 0.25], ["B", "6h", 0.5477, 0.3359, 0.25], ["B", "12i", 0.1106, 0.2226, 0.0019], ["B", "12i", 0.1109, 0.554, -0.0044], ["B", "12i", 0.2197, 0.4439, -0.0032]], "relaxed_in": "PBEsol", "starting_structure": "a guess, made by ordering the partly filled sites of the structure that Lech et al. measured in 2015", "before_relaxation": {"space_group": "P6_3/m", "cell": {"a": 9.008, "c": 6.336}, "sites": [["W", "2a", 0, 0, 0.25], ["W", "2c", "1/3", "2/3", 0.25], ["W", "6h", 0, 0.3333, 0.25], ["B", "6h", 0.5479, 0.3333, 0.25], ["B", "12i", 0.1106, 0.2211, 0], ["B", "12i", 0.1122, 0.5561, 0], ["B", "12i", 0.2228, 0.4455, 0]]}}, "values": {"volume_Å3_per_atom": 8.43, "density_g_per_cm3": 8.68, "formation_energy_eV_per_atom": -0.251, "band_gap_eV": 0.0, "magnetic_order": "none"}, "notes_on_the_results": {"notes": ["Relaxed W₅B₂₁: space group P6_3/m, 52 atoms in the primitive cell, 8.43 Å³ per atom, 8.68 g/cm³", "Neighbours: W1 and W2 have 12 B at 2.33 to 2.36 Å and 3 W at 2.99 to 3.01 Å. W3 has 14 B at 2.31 to 2.62 Å and 2 W at 2.99 and 3.01 Å. B1 has 6 B (2 at 1.81, 2 at 1.83 and 2 at 1.87 Å) and 2 W at 2.57 and 2.62 Å. B2 has 3 B (1 at 1.72 and 2 at 1.73 Å) and 4 W at 2.33 to 2.36 Å. B3 and B4 have 4 B at 1.70 to 1.83 Å and 3 W at 2.31 to 2.36 Å.", "Formation energy: −0.251 eV per atom, from bcc W (space group Im-3m) and α-rhombohedral B (space group R-3m).", "Magnetism: no moments. No lower state came from starting with parallel or opposed spins.", "Band gap (PBEsol): none, so it is a metal. The density of states at the Fermi level, averaged over about 0.1 eV, is 0.12 per eV per atom."]}, "run_times": {"this_calculation": ["The learned potential PET-MAD, first guess at the structure, which DFT may not use (52 atoms): 17 s on 4 vCPUs (Intel Xeon).", "PBEsol single point (52 atoms, 36 k-points, spin-polarised): 31 s on 4 vCPUs (AMD EPYC).", "PBEsol single point, 10 runs: from 7 s (52 atoms, 96 k-points, light settings) to 42 s (52 atoms, 96 k-points, spin-polarised, light settings) on 16 vCPUs, summing to 3.5 min.", "PBEsol relaxation (52 atoms, 150 k-points, 6 steps): 13 s on 16 vCPUs (AMD EPYC).", "PBEsol single point with band energies (52 atoms, 175 k-points, bands at 96 k-points): 38 s on 16 vCPUs (AMD EPYC).", "Together these used 73 vCPU-minutes."]}}